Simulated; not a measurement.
{"material": "amorphous Hf₆₆Al₂₂Zr₁₂ oxide", "family": "amorphous high-κ oxides", "design": {"base": "Hf", "second": "Zr", "second_percent": 12, "third": "Al", "third_percent": 22, "fourth": null, "fourth_percent": 0, "nitrogen": 0}, "nominal_atomic_percent": {"Al": 7.61, "Hf": 22.84, "O": 65.4, "Zr": 4.15}, "method": "One cell of this glass, which learned potentials quenched from the melt and DFT then relaxed. One cell's values scatter about the glass's. Springs kept the hot anions from pairing. So fast a quench leaves more disorder than a real glass has, and the composition may really crystallise or unmix. VASP then calculated the cells in r²SCAN+rVV10 at one k-point, without spin. A cell counts as relaxed if no force is over 0.15 eV/Å. A learned potential proposes how the ions follow a strain or a field, and directions in which it slides are pinned. That can leave one cell's modulus a fifth too high. The moduli are Voigt's averages, an upper bound. Neighbours are counted within 1.32 times the cation's usual distance to its three nearest anions, and their means are over the cations. The mean bond length averages each kind of bond's median. The formation energy is from the elements' crystals and molecules, whose runs had their own cutoff and k-meshes, with no correction. The electrons' responses are plain r²SCAN's. The spectrum is of independent electrons on a finer mesh, with the empty bands raised by HSE06's shift. Tauc's line is fitted where α is 30,000 to 200,000 per cm, and no gap is given where it ends well below the cells' lowest transitions. The index is at 633 nm, from ε∞ in a finite field, with that spectrum's dispersion.", "check_against_measurements": {"summary": "Against measurements on dense films and bulk glasses of oxides and oxynitrides, this method's mean error, and its root-mean-square error in a change, were: density 1% low and 5% (45 cases); Young's modulus 18% low and 21% (29 cases); index 1% high and 3% (34 cases); dielectric constant κ 3% low and 37% (76 cases); Tauc gap 13% low and 23% (31 cases, and 1 with no value). Over amorphous materials of all sorts, they were 1% high and 2% for 50 bond lengths, and 1% high and 13% for 53 coordination numbers. No formation energy or thermal conductivity was compared.", "properties": {"density": {"bar": "met", "least_change_taken_as_resolved": "12%"}, "Young's modulus": {"bar": "missed, with an error in a change of 21% (23% among films), against a bar of 11% and 64% for predicting no change", "least_change_taken_as_resolved": "26%"}, "refractive index": {"bar": "missed, with an error in a change of 4.1% among films, against a bar of 3.5% and 19% for predicting no change", "least_change_taken_as_resolved": "7%"}, "dielectric constant κ": {"bar": "missed, with an error in a change of 37% (45% among films), against a bar of 15% and 90% for predicting no change", "least_change_taken_as_resolved": "57%"}, "Tauc gap": {"bar": "missed, with an error in a change of 23%, against a bar of 9% and 39% for predicting no change", "least_change_taken_as_resolved": "26%"}, "mean bond length": {"bar": "missed, with an error in a change of 2.7% among films, against a bar of 2% and 22% for predicting no change", "least_change_taken_as_resolved": "4%"}, "mean coordination number": {"bar": "missed, with an error in a change of 13% (15% among films), against a bar of 10% and 69% for predicting no change", "least_change_taken_as_resolved": "17%"}}}, "atoms_in_the_cell": {"Al": 8, "Hf": 23, "O": 66, "Zr": 4}, "density_g_per_cm3": 7.693, "youngs_modulus_gpa": 125.14, "mean_coordination": 5.771, "mean_bond_length_angstrom": 2.034, "formation_energy_ev_per_atom": -3.593, "static_dielectric_constant": 15.287, "refractive_index": 2.013, "tauc_gap_ev": 5.482, "bulk_modulus_gpa": 132.229, "shear_modulus_gpa": 46.615, "electronic_dielectric_constant": 3.941, "hse06_gap_between_levels_at_gamma_ev": 5.445, "failures": [], "structure_from_the_learned_potential": {"cubic_cell_side_angstrom": 10.758, "positions_angstrom": {"Al": [[7.144, 0.034, 8.933], [7.808, 5.661, 0.229], [6.279, 4.404, 7.067], [8.787, 3.741, 3.154], [5.053, 2.016, 9.347], [7.842, 6.618, 6.588], [5.318, 5.649, 10.07], [1.106, 3.639, 3.33]], "Hf": [[1.527, 3.38, 8.963], [3.275, 3.019, 0.865], [5.637, 1.44, 6.529], [2.369, 2.428, 5.67], [3.356, 8.747, 10.114], [5.973, 6.991, 4.082], [6.33, 8.691, 0.936], [9.097, 6.803, 3.163], [8.707, 10.547, 2.482], [10.554, 4.616, 0.634], [5.028, 7.333, 7.474], [9.316, 2.191, 8.807], [5.499, 3.467, 3.954], [9.545, 3.948, 6.059], [0.184, 10.317, 9.609], [10.685, 6.617, 8.815], [9.786, 0.815, 5.371], [7.365, 9.413, 5.67], [2.405, 5.522, 5.734], [3.439, 6.08, 2.1], [7.325, 2.632, 0.586], [0.099, 8.209, 6.1], [3.247, 8.484, 4.27]], "O": [[4.391, 7.175, 9.49], [0.903, 1.103, 6.209], [0.584, 9.44, 7.797], [10.456, 0.27, 3.508], [0.495, 1.576, 9.08], [2.531, 7.486, 0.769], [5.462, 8.8, 5.009], [5.528, 2.954, 7.891], [9.293, 6.008, 10.105], [6.159, 5.944, 5.918], [6.6, 10.292, 2.215], [8.834, 5.088, 4.363], [3.799, 6.999, 5.887], [9.476, 7.076, 7.232], [7.186, 7.445, 2.571], [5.382, 1.337, 4.435], [0.031, 6.325, 1.836], [6.679, 4.401, 10.491], [4.106, 4.969, 0.469], [8.617, 1.226, 1.23], [4.402, 2.652, 2.544], [3.766, 8.931, 7.89], [9.117, 0.114, 8.965], [7.12, 9.563, 10.191], [2.279, 10.345, 9.434], [2.962, 1.013, 1.363], [0.845, 4.204, 5.025], [5.377, 1.981, 0.373], [8.569, 5.155, 1.749], [4.548, 9.552, 0.645], [1.308, 3.202, 0.29], [1.944, 9.14, 5.678], [8.048, 4.877, 7.121], [2.313, 4.394, 2.294], [7.166, 3.123, 2.68], [1.065, 5.26, 9.736], [5.512, 5.491, 8.278], [10.482, 3.852, 7.91], [7.996, 0.079, 4.358], [9.425, 9.641, 6.011], [6.508, 6.82, 0.096], [4.509, 7.771, 2.769], [3.684, 3.921, 5.028], [1.215, 6.585, 7.031], [0.326, 8.192, 10.026], [7.086, 0.09, 7.02], [9.381, 8.653, 2.049], [6.909, 8.031, 7.32], [9.202, 3.376, 10.495], [7.369, 1.791, 9.446], [1.676, 8.946, 2.9], [5.325, 0.473, 8.591], [6.463, 3.215, 5.713], [10.542, 7.409, 4.376], [3.452, 10.45, 3.587], [10.413, 3.576, 2.392], [9.351, 2.625, 4.494], [5.149, 5.348, 3.183], [2.445, 6.521, 3.892], [2.352, 3.86, 7.163], [8.964, 2.116, 6.83], [0.509, 10.297, 0.906], [1.781, 2.056, 3.733], [3.389, 2.68, 9.568], [7.916, 7.511, 4.959], [3.589, 1.086, 6.535]], "Zr": [[0.59, 8.188, 1.384], [1.604, 0.231, 2.619], [2.404, 10.277, 7.352], [4.82, 0.637, 2.487]]}}, "structure_relaxed_by_dft": {"cubic_cell_side_angstrom": 10.742, "positions_angstrom": {"Al": [[7.135, 0.023, 8.93], [7.811, 5.683, 0.181], [6.279, 4.401, 7.065], [8.771, 3.745, 3.144], [5.047, 2.017, 9.341], [7.846, 6.616, 6.598], [5.296, 5.629, 10.048], [1.081, 3.633, 3.318]], "Hf": [[1.523, 3.368, 8.947], [3.27, 3.007, 0.865], [5.643, 1.443, 6.542], [2.359, 2.422, 5.655], [3.181, 8.629, 10.056], [5.967, 6.995, 4.099], [6.217, 8.665, 0.928], [9.064, 6.801, 3.14], [8.669, 10.515, 2.453], [10.539, 4.63, 0.619], [5.021, 7.33, 7.474], [9.287, 2.183, 8.797], [5.503, 3.474, 3.964], [9.53, 3.943, 6.049], [0.213, 10.324, 9.602], [0.004, 6.65, 8.789], [9.759, 0.814, 5.347], [7.363, 9.401, 5.671], [2.421, 5.505, 5.714], [3.459, 6.036, 2.124], [7.31, 2.661, 0.588], [0.105, 8.205, 6.078], [3.248, 8.476, 4.27]], "O": [[4.301, 7.104, 9.46], [0.901, 1.093, 6.194], [0.569, 9.397, 7.801], [10.421, 0.267, 3.483], [0.486, 1.573, 9.072], [2.53, 7.375, 0.853], [5.453, 8.807, 5.026], [5.525, 2.962, 7.891], [9.325, 6.09, 10.1], [6.167, 5.943, 5.921], [6.548, 10.262, 2.203], [8.819, 5.09, 4.351], [3.814, 6.979, 5.866], [9.486, 7.058, 7.217], [7.162, 7.459, 2.568], [5.39, 1.342, 4.443], [0.015, 6.298, 1.858], [6.688, 4.41, 10.428], [4.131, 4.932, 0.492], [8.593, 1.233, 1.222], [4.397, 2.668, 2.558], [3.715, 8.88, 7.88], [9.101, 0.103, 8.992], [7.061, 9.55, 10.194], [2.287, 10.381, 9.387], [2.968, 1.012, 1.377], [0.838, 4.195, 5.015], [5.366, 2.001, 0.378], [8.535, 5.155, 1.717], [4.427, 9.432, 0.561], [1.302, 3.205, 0.281], [1.933, 9.124, 5.666], [8.046, 4.873, 7.13], [2.304, 4.37, 2.298], [7.153, 3.131, 2.672], [1.075, 5.253, 9.703], [5.498, 5.486, 8.258], [10.47, 3.833, 7.892], [7.977, 0.068, 4.341], [9.418, 9.636, 6.006], [6.474, 6.812, 0.079], [4.509, 7.762, 2.775], [3.69, 3.917, 5.022], [1.231, 6.575, 7.016], [0.636, 8.179, 10.012], [7.106, 0.093, 7.024], [9.367, 8.638, 2.015], [6.911, 8.024, 7.334], [9.184, 3.402, 10.458], [7.349, 1.785, 9.44], [1.69, 8.935, 2.904], [5.317, 0.487, 8.552], [6.482, 3.212, 5.715], [10.513, 7.451, 4.33], [3.433, 10.452, 3.624], [10.382, 3.573, 2.37], [9.332, 2.628, 4.474], [5.179, 5.345, 3.204], [2.433, 6.51, 3.892], [2.345, 3.847, 7.143], [8.962, 2.1, 6.813], [0.517, 10.26, 0.909], [1.766, 2.058, 3.723], [3.386, 2.684, 9.549], [7.906, 7.504, 4.961], [3.591, 1.093, 6.514]], "Zr": [[0.617, 8.149, 1.418], [1.592, 0.234, 2.616], [2.401, 10.279, 7.334], [4.812, 0.657, 2.53]]}}, "run_times": ["melt and quench on the learned potential PET-MAD-S 1.6 (with VASP's single points, to correct its pressure), 6 runs (99 to 101 atoms): 5,763 to 11,593 s each on 4 vCPUs (AMD EPYC, Intel Xeon).", "r²SCAN+rVV10 relaxation in VASP, 6 runs (99 to 101 atoms): 258 to 890 s each on 16 vCPUs (AMD EPYC, Intel Xeon).", "r²SCAN response to a field in VASP, 4 runs (99 to 101 atoms): 1,729 to 2,368 s each on 16 vCPUs (AMD EPYC).", "r²SCAN+rVV10 force constants in VASP, 4 runs (99 to 101 atoms): 467 to 917 s each on 16 vCPUs (AMD EPYC, Intel Xeon).", "r²SCAN+rVV10 elastic constants in VASP, 6 runs (99 to 101 atoms): 798 to 2,097 s each on 16 vCPUs (AMD EPYC, Intel Xeon).", "HSE06 levels in VASP, 4 runs (99 to 101 atoms): 241 to 358 s each on 16 vCPUs (AMD EPYC).", "r²SCAN optical spectrum in VASP, 4 runs (99 to 101 atoms): 545 to 982 s each on 16 vCPUs (AMD EPYC, Intel Xeon)."]}